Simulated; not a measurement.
{"formula": "Mg3AgAu2", "space_group": "P4/mmm", "property": "Bader charges", "method": {"name": "r²SCAN, with Bader's analysis of the density", "program": "our DFT code", "known_error": "In our tests on over 100 crystals, our DFT code's and VASP's mean charges of an element differed by 0.01 e in the median, and by about 0.3 e at most, in perchlorates, where our DFT code's match a calculation with all the electrons."}, "notes": ["A Bader charge is not an oxidation state: in a salt it's usually smaller, and in an alloy it also counts how the atoms share the space.", "Our own script averages the atoms' charges, and gives any maximum of the density on a bond between two like atoms of a non-metal or metalloid to those atoms.", "Electrons between the atoms, as in an electride, count as an atom's unless the density has a maximum there.", "The values leave out spin–orbit coupling."], "values": {"mean_charges_e": {"Mg": 1.6, "Ag": -1.36, "Au": -1.72}, "mean_basin_volumes_Å3": {"Mg": 5.9, "Ag": 28.4, "Au": 30.0}}, "structure": {"cell": {"a": 3.286, "c": 9.816}, "sites": [["Mg", "1a", 0, 0, 0], ["Mg", "2g", 0, 0, 0.3278], ["Ag", "1d", 0.5, 0.5, 0.5], ["Au", "2h", 0.5, 0.5, 0.1657]], "relaxed_in": "r²SCAN", "starting_structure": "a calculated one from the Alexandria database"}, "ground_state": {"method": "r²SCAN", "program": "our DFT code", "energy_above_hull_meV_per_atom": 11, "magnetic_order": "none"}, "notes_on_the_results": {"notes": ["The remaining notes are on the crystal's structure and ground state.", "The crystal lies 11 meV per atom above another structure of this formula, one from Alexandria in space group P-3m1."]}, "run_times": {"this_property": ["Our DFT code, r²SCAN single point with Bader charges (6 atoms, 864 k-points): 13 s on 4 vCPUs (AMD EPYC)."]}}